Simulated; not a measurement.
{"formula": "CaLaBiFeO6", "space_group": "Pc", "property": "magnetic ground state among collinear orders", "method": {"name": "r²SCAN+U (U = 2.5 eV on Fe)", "program": "dft", "known_error": "On oxides and halides with a U in our tests, it told rightly whether a magnet has a net moment or is an antiferromagnet in 158 of 184, missed measured ordered moments by 0.3 μB on average, and gave an order to 10 of 11 that really have none. Its competing phases and elements may have used one too. Put on one zero, their energies agreed within 0.13 meV per atom in nine of ten, but about one magnetic run in fifty ended in another state."}, "notes": ["The moments are spins alone, and a site's is that within a sphere whose radius is about 0.4 of its atom's shortest bond.", "The values with spin–orbit coupling rest on a further run, with no atom moved and the spins started along c. All the others leave it out.", "Moments that are too large can reverse the polarisation's sign, as they do in iron."], "caution": "Some of these results are doubtful; see the notes after them.", "values": {"magnetic_order": "ferromagnetic", "kind_of_order_is_decided_in_this_method": true, "net_moment_μB_per_formula_unit": 4.06, "magnetisation_T": 0.35, "site_moments_μB": {"Bi": -0.09, "Fe": 3.9}, "spin_polarisation_at_fermi_level_percent": -18, "with_spin_orbit": {"sizes_of_spin_moments_μB": {"Fe": 3.89}, "net_spin_moment_μB_per_formula_unit": 4.05}, "without_it_on_the_same_k_points": {"sizes_of_spin_moments_μB": {"Fe": 3.9}, "net_spin_moment_μB_per_formula_unit": 4.06}, "list_of_orders": [{"order": "parallel spins", "energy_meV_per_magnetic_atom": 0}, {"order": "spins opposed in none of the Fe–Fe pairs at 5.64 Å, half at 5.73 Å and none at 5.86 Å", "energy_meV_per_magnetic_atom": 61}, {"order": "spins opposed in none of the Fe–Fe pairs at 5.64 Å, 1/4 at 5.73 Å and half at 5.86 Å", "energy_meV_per_magnetic_atom": 82}, {"order": "spins opposed in none of the Fe–Fe pairs at 5.64 Å, half at 5.73 Å and all at 5.86 Å", "energy_meV_per_magnetic_atom": 105}, {"order": "spins opposed in all of the Fe–Fe pairs at 5.64 Å, half at 5.73 Å and none at 5.86 Å", "energy_meV_per_magnetic_atom": 122}]}, "structure": {"cell": {"a": 5.639, "b": 5.856, "c": 9.847, "beta": 124.48}, "sites": [["Ca", "2a", 0, 0.1933, 0], ["La", "2a", 0.4695, 0.3031, 0.501], ["Bi", "2a", 0.732, 0.2469, 0.2497], ["Fe", "2a", 0.2333, 0.2488, 0.752], ["O", "2a", -0.0012, 0.4386, 0.8063], ["O", "2a", 0.1057, 0.0339, 0.3119], ["O", "2a", 0.3577, 0.4593, 0.1926], ["O", "2a", 0.4675, 0.0604, 0.6976], ["O", "2a", 0.5825, 0.2893, 0.9878], ["O", "2a", 0.8933, 0.2045, 0.5146]], "relaxed_in": "r²SCAN+U (U = 2.5 eV on Fe)", "starting_structure": "a calculated one from the Alexandria database"}, "ground_state": {"method": "r²SCAN+U", "program": "dft", "energy_above_hull_meV_per_atom": 85}, "notes_on_the_results": {"notes": ["By their coarse meshes of k-points, the list's energies can be several meV off.", "The polarisation is averaged over about 0.1 eV, and is negative since it favours the minority spin.", "This is the lowest state found from 14 collinear starts. The list's distances and energies, per Fe, are from rougher runs with fewer k-points, on the structure relaxed from parallel spins. With the two compared states relaxed and with the full k-points, the best other state of short period (spins opposed in all of the pairs at 5.64 Å, half at 5.73 Å and all at 5.86 Å) lies 125 meV per Fe higher. An order that turns over less often, as with two layers up and two down, lies closer to parallel spins, at +55 meV per Fe with the full k-points, but isn't counted as the best other state. At least one more order whose period is longer than the shortest in its direction lies closer too, and isn't counted either. The list leaves out further states, from +128 up.", "The electrons with a U may settle in several states, and this is the lowest that a search found in this cell.", "It isn't a half-metal: the minority spin has a gap of 1.30 eV, but the Fermi level lies 0.16 eV below it.", "The crystal comes out as a metal with its U, which suits insulators: a U favours moments, and an order of charges or orbitals that would open a gap can be missed."]}}